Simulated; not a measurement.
{"formula": "Cu2CdSiTe2S2", "space_group": "Fmm2", "property": "point defect", "of": {"defect": "S on Te's site"}, "method": {"name": "HSE06 supercell at one k-point, with the atoms held where r²SCAN left them after a search in PBEsol, and corrected for its size", "program": "VASP 6.6.1, with our DFT code for the band gap and the permittivities, and pydefect 0.10.1 for the correction"}, "notes": ["Charges from +2 to −2 were calculated, in a supercell of 48 atoms whose images lie 10.7 Å apart. There, at one mean-value k-point, away from Γ, VASP relaxed 15 defect structures with PBEsol, and then, with r²SCAN, the best at each charge that the defect held. A relaxation stops, often at its first step in the second functional, once it is predicted to gain under 4 meV more in the first or 8 meV in the second, and that gain is counted. One that runs out of steps may have up to 50 meV left. The size correction (after Kumagai and Oba) uses a static permittivity of 10.9 to 12.3 by axis.", "An electron that might trap itself beside it wasn't sought. Only the nearest neighbours are listed, so longer bonds may be left out.", "The remaining notes are on the crystal's structure and ground state.", "r²SCAN puts Cu's and Ag's filled d levels too high, so such a compound's gap is typically 0.6 to 1.1 eV too narrow, and can close."], "values": {"host_band_gap_eV": 1.17, "stable_charges": [0], "transition_levels": []}, "structure": {"cell": {"a": 8.194, "b": 8.265, "c": 11.006}, "sites": [["Cu", "8b", 0.25, 0.25, 0], ["Cd", "4a", 0, 0, 0.2079], ["Si", "4a", 0, 0, 0.7114], ["Te", "8c", 0, 0.231, 0.859], ["S", "8d", 0.2143, 0, 0.5947]], "relaxed_in": "r²SCAN", "starting_structure": "a calculated one from the Open Quantum Materials Database"}, "ground_state": {"method": "r²SCAN", "program": "our DFT code", "energy_above_hull_meV_per_atom": 77, "magnetic_order": "none"}, "notes_on_the_results": {"notes": ["VASP then ran HSE06 on one of the defect's structures and on the perfect cell, with the atoms held. Those are the states that were stable in r²SCAN or might become so, and the hybrid hasn't tested any other charge. The valence-band top is the perfect cell's highest level, moved by r²SCAN's step from its k-point to the true top, and the gap of 1.2 eV is HSE06's by our DFT code. These values leave out spin–orbit coupling, which narrows the ground state's gap by 0.02 eV.", "The defect is neutral at every Fermi level, with no level found in the gap. No positive state was found to be stable in the gap. No negative state was found to be stable in the gap.", "Counting from the valence-band top, the study from r²SCAN's energies, in the same gap, has no level in the gap.", "At a charge of 0, it has 1 Si at 2.18 Å, 2 Cu at 2.33 Å and 1 Cd at 2.59 Å, where Te had 1 Si at 2.51 Å, 2 Cu at 2.57 Å and 1 Cd at 2.78 Å."], "on_the_method": {"known_error": "This sort of defect wasn't checked systematically, but donors' levels deeper than 0.1 eV were 0.3 eV from measured ones on average, and anion vacancies' 0.5 eV."}}, "run_times": {"this_property": ["Our DFT code, r²SCAN single point (8 atoms, 4×4×4 k-mesh): 12 s on 4 vCPUs (AMD EPYC).", "Our DFT code, HSE06 single point with band energies (8 atoms, 75 k-points, bands at 1 k-point): 56 s on 16 vCPUs (AMD EPYC).", "Our DFT code, r²SCAN single point with band energies (8 atoms, 5×5×5 k-mesh, bands at 4 k-points): 17 s on 4 vCPUs (AMD EPYC).", "Our DFT code, r²SCAN DFPT Γ-point phonons, permittivity and Born charges with their ground state (8 atoms, 200 k-points, further k-points of its own for the field's response): 84 s on 16 vCPUs (AMD EPYC).", "pydefect, finite-size charge corrections, 12 runs: 2 to 3 s each on 4 vCPUs (AMD EPYC), summing to 25 s.", "Its runs, timed or not, include those on the perfect crystal, and the semilocal search for the defect's structures."]}}